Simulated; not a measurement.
{"formula": "AgZnIrF6", "space_group": "P-31c", "property": "lattice thermal conductivity", "of": {"temperature_K": 600}, "method": {"name": "the phonons' Boltzmann equation with three-phonon, four-phonon and isotope scattering, and wave-like tunnelling between branches, on forces from r²SCAN", "program": "The DFT code, phono3py 4.13 and FourPhonon 1.3, with our own scripts for the force constants", "known_error": "In our tests near 300 K, some in PBEsol, crystals that were too anharmonic for this method or had imaginary modes came out at 0.3 to 4 times the measured value."}, "notes": ["The crystal is taken as perfectly ordered, and any mixing of its elements on one kind of site, as in a solid solution, would usually lower the conductivity, and greatly if their masses differ widely.", "Wavevectors q are in the reciprocal axes of the conventional cell.", "The values leave out spin–orbit coupling.", "The remaining notes are on the crystal's structure and ground state.", "r²SCAN puts Cu's and Ag's filled d levels too high, so such a compound's gap is typically 1 to 2 eV too narrow, and can close.", "With spin–orbit coupling a gap in r²SCAN is usually too narrow, so it needn't be nearer the real one than the gap without."], "caution": "Some of these results are doubtful; see the notes after them.", "structure": {"cell": {"a": 5.398, "c": 10.194}, "sites": [["Ag", "2b", 0, 0, 0], ["Zn", "2c", "1/3", "2/3", 0.25], ["Ir", "2d", "2/3", "1/3", 0.25], ["F", "12i", 0.0036, 0.359, 0.6471]], "relaxed_in": "r²SCAN", "starting_structure": "a calculated one from the Alexandria database"}, "values": {"conductivity_W_per_m_K": null}, "ground_state": {"method": "r²SCAN", "program": "dft", "energy_above_hull_meV_per_atom": 48, "magnetic_order": "none"}, "notes_on_the_results": {"notes": ["The conductivity isn't settled, since at 600 K the calculated widths of its phonons are on average 9.6% of their frequencies, and we trust this perturbation theory only up to 8%. Without four-phonon scattering, whose calculated rates are unsure once they are so high, the mean width would be 6.1%. The fitted force constants give no imaginary phonon.", "The solution itself came to 0.96 W/(m K), as a mean over directions. That and the figures below may be far off, and count as no values. In our tests, crystals that were too anharmonic mostly came out at 0.4 to 0.9 times their measured conductivities, but CuI at 4 times. The force constants were fitted to the forces in 78 randomly displaced supercells, with Born charges found by perturbation theory with r²SCAN.", "By direction, the solution came to 1.17 W/(m K) in the plane of a and b, and 0.54 along c.", "The heat capacity is 2.78 MJ/(m³ K). In displacements as large as classical thermal motion's, the cubic forces are 28% of the harmonic ones. The strongest bonds set that figure, which says little of a loosely held atom. Over all the modes, most of which carry little heat, the phonons' widths are on average 9.6% of their frequencies, and would be 6.1% without four-phonon scattering. Four-phonon collisions make 25% of the scattering of those that carry the heat.", "Half of the heat is carried by phonons below 38 cm⁻¹, and nine tenths below 138, in a spectrum that reaches 526 and whose widest gap runs from 406 to 458. Half is carried by free paths of over 3.6 nm, in modes that hold 1.5% of the heat capacity. Half is carried by phonons that are faster than 1.5 km/s, and half by those that live longer than 2.0 ps. These medians follow whichever modes still carry the heat, so more scattering can raise them. Those figures are of the mean over directions. In the worst one, half of the heat is carried by modes that hold 0.52% of the heat capacity, and the carriers' velocities have a median component that way of 1.2 km/s, and their lifetimes a median of 2.7 ps. In the best, those are 0.88%, 1.3 km/s and 2.0 ps.", "By frequency, in steps of 20 cm⁻¹ from zero, the shares of the heat are 16, 35, 21, 9, 4, 3, 1, 2, 2 and 1%, with 5% above 200. By branch, counted from the lowest at each wavevector, the first 6 carry 13, 18, 26, 8, 7 and 7%, and the other 48 together 20%.", "These are the 8 modes with the largest shares of the heat on this mesh of 405 wavevectors, each with its number of equivalent wavevectors, its frequency, speed and lifetime, and their joint share: branch 3 at q = (1/9, 0, 0), ×6, 31 cm⁻¹, 3.9 km/s, 7.7 ps, 9.4%; branch 3 at q = (1/9, 0, 1/5), ×12, 36 cm⁻¹, 3.5 km/s, 3.2 ps, 5.1%; branch 2 at q = (1/9, 0, 1/5), ×12, 17 cm⁻¹, 1.8 km/s, 10 ps, 4.5%; branch 2 at q = (1/9, 0, 0), ×6, 15 cm⁻¹, 1.9 km/s, 9.7 ps, 2.9%; branch 3 at q = (0, 0, 1/5), ×2, 17 cm⁻¹, 2.6 km/s, 14 ps, 2.2%; branch 2 at q = (1/9, 1/9, 0), ×6, 23 cm⁻¹, 1.8 km/s, 11 ps, 2.0%; branch 1 at q = (1/9, 0, 0), ×6, 11 cm⁻¹, 1.3 km/s, 13 ps, 1.8%; branch 1 at q = (1/9, 0, 1/5), ×12, 13 cm⁻¹, 1.4 km/s, 6.8 ps, 1.7%. The modes nearest Γ also stand for the longer waves that the mesh misses, so their shares, and those of the lowest frequencies, depend on the mesh. The four-phonon rates are sampled at random, so the lifetime and share of a mode that is scattered mostly that way can be far off.", "It would be 23% higher without four-phonon scattering, the same with one isotope of each element, and the same by relaxation times, which treat every collision as resisting the flow. Tunnelling between modes gives 43% of it, or 0.41 W/(m K), which is left out of the shares of the heat above. Our own correction for the longest sound waves, which phono3py's mesh samples poorly, gives 7% of the conductivity. In grains of 100 nm, whose walls scatter every phonon, it is 0.91 W/(m K), or 95% as much. That includes 0.41 W/(m K) of tunnelling, which was calculated again with the walls' scattering added to the modes' widths. Of the heat in those grains, tunnelling aside, half is carried below 42 cm⁻¹ and nine tenths below 146, and the lowest three branches carry 54%. With tunnelling, the conductivity within such a grain is 1.11 W/(m K) along a, 1.11 along b and 0.51 along c. Tunnelling isn't calculated again for the mean values without four-phonon scattering and with one isotope of each element, but is held at 0.41 W/(m K).", "By the fitted force constants, the lowest optical mode at Γ is 41 cm⁻¹, moving the atoms mostly perpendicular to c, with 53% of its kinetic energy on Ir, 30% on F and 16% on Zn; and the lowest mode of the waves that double the cell, at A, is 26 cm⁻¹, moving the atoms mostly perpendicular to c, with 43% of its kinetic energy on Ir, 25% on F, 17% on Ag and 14% on Zn. Under 40 cm⁻¹ the fit can be off by tens of cm⁻¹, and can hide a weak instability. A mode can be low because its atoms are heavy, so these shares needn't show which atom is held most loosely.", "At 600 K its phonons are strongly damped. Heat then also shifts their frequencies, which is left out, and can change the value by a third or more.", "A separate calculation of its harmonic spectrum, by frozen waves, found no imaginary mode at its own wavevectors."]}, "run_times": {"this_property": ["Drawing of randomly displaced supercells: 2 s on 4 vCPUs (Intel Xeon).", "r²SCAN single point, 76 runs: from 6 s (54 atoms, 2×2×2 k-mesh) to 28 s (90 atoms, 2×2×2 k-mesh) on 16 vCPUs, summing to 16 min.", "r²SCAN single point, 6 runs (54 atoms, 6 k-points): 12 to 15 s each on 4 vCPUs (AMD EPYC), summing to 80 s.", "r²SCAN DFPT permittivity and Born charges with their ground state (18 atoms, 75 k-points, further k-points of its own for the field's response): 36 s on 16 vCPUs (Intel Xeon).", "phono3py and FourPhonon, phonon Boltzmann transport with three-phonon scattering and randomly sampled four-phonon processes, after a fit of force constants to given forces (18 atoms, 405 three-phonon q-points): 3.7 min on 16 vCPUs (AMD EPYC).", "Together these used 5.5 vCPU-hours."]}}